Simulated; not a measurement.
{"formula": "Sc3Hf2ZrN6", "space_group": "C2/m", "property": "optical response and colour of a metal", "method": {"name": "r²SCAN", "program": "dft", "known_error": "In our tests on 21 metals, its reflectance near 633 nm missed the measured one by 4 percentage points in the median, but by 19 to 28 in copper, TiN and AuAl₂, and in an earlier test by 38 in VN."}, "notes": ["The spectrum is that of independent particles, without local fields or spin–orbit coupling. The free electrons' damping isn't calculated, but taken as 0.1 eV. The transitions between bands are smeared by 0.1 eV, and their lifetimes, which would smooth peaks and dips, are left out.", "A reflectance is a flat surface's at normal incidence, and the colour is that of its mirror reflection in daylight. They and ε are means over polarisations. The film is free-standing and has that mean ε, and the sunlight is AM1.5G. The sphere is far smaller than the wavelength, and a value for a range is a mean over photon energy. The dip is the lowest clear local minimum from 390 to 750 nm, and its place is only rough.", "The lowest plasmon is taken as the first energy at which ε₁ rises through zero with an ε₂ under 2, or under 5 if that zero is sharp. The strongest peak of energy loss can lie far higher."], "values": {"unscreened_plasma_energy_of_free_electrons_eV": 6.43, "least_unscreened_plasma_energy_over_polarisations_eV": 6.33, "polarisation_of_plasmon_and_onset": "none, as they are those of the mean ε", "lowest_plasmon_eV": 2.47, "interband_onset_eV": null, "width_of_clear_window_above_plasmon_eV": 0.43, "reflectance_percent": {"450 nm": 5, "550 nm": 74, "633 nm": 87, "650 nm": 88}, "permittivity_at_633_nm": {"ε1": -5.2, "ε2": 0.96}, "dip_in_reflectance": {"wavelength_nm": 480, "reflectance_percent": 1}, "interband_ε2": {"0.5 eV": 7.9, "0.75 eV": 2.8, "1 eV": 2.0, "1.25 eV": 1.3, "1.5 eV": 0.86, "2 eV": 0.39, "3 eV": 1.8, "5 eV": 5.1}, "plasmonic_quality_−ε1/ε2_at_633_nm": 5.4, "colour_CIELAB": {"L*": 85, "a*": 2, "b*": 92, "C*": 92}, "sunlight_absorbed_by_an_opaque_piece_percent": 27, "daylight_through_a_10_nm_film_percent": 90, "width_of_hyperbolic_range_eV": 0.0, "absorption_of_a_small_sphere_in_water_um2_per_um3": {"400 to 700 nm": 44, "700 to 1350 nm": 2.8}, "mean_interband_ε2_from_800_to_2500_nm": 2.3}, "structure": {"cell": {"a": 5.537, "b": 9.59, "c": 5.536, "beta": 109.46}, "sites": [["Sc", "2a", 0, 0, 0], ["Sc", "4g", 0, 0.3334, 0], ["Hf", "4h", 0, 0.167, 0.5], ["Zr", "2d", 0, 0.5, 0.5], ["N", "4i", 0.2448, 0, 0.747], ["N", "8j", 0.249, 0.1688, 0.2534]], "relaxed_in": "r²SCAN", "starting_structure": "a calculated one from the Alexandria database"}, "ground_state": {"method": "r²SCAN", "program": "dft", "energy_above_hull_meV_per_atom": 9, "magnetic_order": "none"}, "notes_on_the_results": {"notes": ["The free electrons' plasma energy is 6.43 eV (6.5 at 45° from c, 6.4 along b and 6.3 at 25° from a). With the transitions between bands, the lowest plasmon lies at 2.47 eV, where the mean ε₁ rises through zero and ε₂, with the free electrons' part, is 0.48.", "The mean ε₂ of the transitions between bands is already over 1 at 0.3 eV, the lowest energy that is looked at, so no onset is given. But it falls under 1 higher up. Counting only energies below 5 eV, it stays there longest from 1.41 eV, and that stretch ends at 2.90 eV. It stays under 1 from the plasmon up to 2.90 eV, which is a clear window of 0.43 eV.", "At 633 nm, depending on the polarisation, the reflectance runs from 85 to 89%, a contrast of 4 points.", "Between 0.5 and 5 eV, a small sphere of it in water absorbs with its most prominent peak at 2.10 eV, where its cross-section for each volume is 291 μm² per μm³ and ε is −3.5 + 0.71i. The sphere's plasmon needs ε₁ near −3.5 and a small ε₂."]}, "run_times": {"this_property": ["r²SCAN single point with independent-particle optics (12 atoms, 8×8×8 k-mesh, 141 bands, k·p interpolation between the k-points): 73 s on 16 vCPUs (AMD EPYC)."]}}